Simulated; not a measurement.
{"title": "The residual resistivity of NbSi2 (C40) with O between the sites, 12.2 for each 100 of all its sites", "composition, at.%": {"Nb": 29.7, "Si": 59.4, "O": 10.8}, "the perfect crystal": "NbSi2 (C40), P6_222 (180)", "series": ["The residual resistivity of NbSi2 (C40) with O between the sites", "The residual resistivity of NbSi2 (C40) with defects, about 12 for each 100 of all the crystal's sites", "The residual resistivity of conductors with O between the sites, about 12 for each 100 of all the crystal's sites"], "method": "The Kubo–Greenwood formula, summed by our own script on the levels and velocities of plane-wave PAW DFT in VASP 6.6.1, in r²SCAN, PBEsol and LDA, all on structures that PBEsol relaxed at 520 eV on 2×2×2 k-points. Each method has one self-consistent run on each cell, on 8 other inequivalent k-points, at 400 eV, with a Gaussian smearing of 0.1 eV and the PBE PAW datasets O, Si and Nb_pv. The runs have no spin, and no moments were tried. A periodic cell conducts perfectly by itself, so each one's conductivity, as a mean over directions, was summed with an added scattering rate η of 0.1 to 0.5 eV (a Lorentzian's half width), and fitted to 1/(ρ + aη) + cη. The result is the cells' mean ρ, and the extrapolation is our own. The atoms are at rest, so it leaves out phonons, as well as grain boundaries, surfaces, spin–orbit coupling and localisation beyond the cell.", "structures found by": "Three supercells of different shapes each had 63 Nb and 126 Si sites. In each, 23 O atoms were put at random, but at least 2.45 Å apart, on images of one place. That place is the lowest that the learned potential PET-MAD found for a lone one, by relaxing it from 8 holes and points between neighbours. Each cell was shaken and relaxed on PET-MAD, and PBEsol then relaxed its atoms and its cell. The disorder is frozen in, and wasn't annealed. We didn't calculate whether the crystal would hold so much, or would hold it in this form, so a real film may instead have other defects, clusters or a second phase.", "our tests": "We compared about 680 of our results with about 3 defects for each 100 sites, in PBEsol, with the dilute limit by another method and program, which they needn't match exactly. In hosts with ample carriers, about 530 defects with no spin gave a median of 0.99 times that limit, with four fifths between 0.78 and 1.22 times, and all between 0.3 and 2.5. Another 70 weak scatterers, whose limit is under 5 µΩ·cm, gave 0.8 to 2.3 times, and 34 that were run with spin 0.2 to 1.9. In semimetals and other hosts with few carriers, 46 gave 0.1 to 3.3 times. That leaves out the cases that we call unresolved and ten whose guests lay in another place, and no larger amount was compared. The functionals share these errors, so their spread is no bound on them.", "lab check": "This method narrowly passed its lab check on crystals. r²SCAN (or PBEsol, for three with moments) was off by a factor of 1.32 on average, where our limit for passing is 1.35, against the measured residual resistivities of 21 crystals with 2 to 26% of vacancies or solutes. It gave 0.6 to 1.3 times the measured value, but 3.5 times for one nitride whose perfect crystal is unstable. It put in the right order all ten pairs that differ only in amount, and whose measured values differ by over 20%. None had interstitials or exchanged atoms, and none was of NiAl, TiN, Ru, Mo, Rh or Ir.", "results": {"r²SCAN": {"the residual resistivity, in µΩ·cm": 296, "the same from each cell alone, µΩ·cm": [285, 306, 296], "the same from η of 0.2 to 0.6 eV, µΩ·cm": 300, "the same for the perfect crystal, which should give zero, µΩ·cm": 6.4, "states at the Fermi level, per eV and atom": 0.3, "the perfect crystal's states there": 0.37}, "PBEsol": {"the residual resistivity, in µΩ·cm": 281, "the same from each cell alone, µΩ·cm": [271, 292, 280], "the same from η of 0.2 to 0.6 eV, µΩ·cm": 285, "the same for the perfect crystal, which should give zero, µΩ·cm": 7.4, "states at the Fermi level, per eV and atom": 0.33, "the perfect crystal's states there": 0.4}, "LDA": {"the residual resistivity, in µΩ·cm": 280, "the same from each cell alone, µΩ·cm": [270, 291, 279], "the same from η of 0.2 to 0.6 eV, µΩ·cm": 284, "the same for the perfect crystal, which should give zero, µΩ·cm": 7.4, "states at the Fermi level, per eV and atom": 0.34, "the perfect crystal's states there": 0.4}}, "the methods' range, as % of their mean": 6, "the resistivity over the number of defects for each 100 of all the sites, µΩ·cm": {"r²SCAN": 24, "PBEsol": 23, "LDA": 23}, "each element's rough share of the states at the Fermi level within the atoms' spheres, in r²SCAN, %": {"Nb": 81, "Si": 15, "O": 4}, "the relaxed cells, in PBEsol": {"density, g/cm³": 5.48, "the perfect crystal's density, g/cm³": 5.71, "swelling over the perfect crystal with as many sites, % by volume (unsure by 0.5 points or more)": 8.4, "a guest's mean number of host atoms within 1.25 times its distance from the second nearest": {"Si": 2.1, "Nb": 0.7}, "the largest principal strain of any cell against the perfect crystal, at equal volumes, % (unsure by up to 2 points)": 0.6, "rms move of the atoms from their sites, Å": 0.24, "shortest and typical distance from an atom of the first element to the nearest of the second, Å": {"O–O": [2.31, 3.3], "O–Nb": [2.04, 2.11], "O–Si": [1.66, 1.7], "Nb–Nb": [2.93, 3.21], "Nb–Si": [2.4, 2.59], "Si–Si": [2.35, 2.51]}}, "the first cell": {"vectors, Å": [[-12.283, 4.264, -0.032], [2.429, 4.285, -13.527], [-7.353, -12.694, -6.724]], "atoms, Å": [["O", -6.2, -8.42, -6.74], ["O", -2.53, 5.01, -12.27], ["O", -11.61, 3.1, -9.09], ["O", -13.09, -5.08, -4.39], ["O", -6.92, 2.97, -2.01], ["O", -1.03, 0.74, -2.83], ["O", -3.66, 3.97, -7.17], ["O", -2.66, -2.91, -8.71], ["O", 1.6, 3.29, -10.87], ["O", -11.18, 0.04, -13.5], ["O", -8.61, 4.22, -13.42], ["O", -7.89, -2.98, -15.53], ["O", -7.16, 5.42, -11.69], ["O", -3.63, 0.01, -13.56], ["O", -6.17, -8.01, -13.21], ["O", -4.63, -0.94, -4.75], ["O", -11.31, -4.71, -6.22], ["O", -3.53, 3.79, -13.96], ["O", -3.81, -3.77, -13.16], ["O", -11.17, -8.4, -6.82], ["O", -3.58, -4.23, -6.92], ["O", -4.2, -0.91, -2.38], ["O", -5.84, -0.47, -7.01], ["Si", -9.62, -1.49, -16.75], ["Si", -13.6, -0.62, -14.63], ["Si", -13.82, -4.73, -5.88], ["Si", -12.36, -2.82, -16.85], ["Si", -8.99, -3.61, -14.4], ["Si", -13.67, -7.63, -5.56], ["Si", -7.49, -5.52, -10.1], ["Si", -11.32, -4.76, -7.98], ["Si", -8.57, -4.85, -12.3], ["Si", -9.78, -7.01, -10.22], ["Si", -6.11, -7.42, -8.14], ["Si", -8.68, -7.68, -12.39], ["Si", -5.07, -1.33, -16.98], ["Si", -8.63, -0.55, -14.58], ["Si", -8.56, -4.92, -5.65], ["Si", -7.17, -2.94, -17.08], ["Si", -3.46, -3.65, -14.83], ["Si", -8.57, -7.84, -5.71], ["Si", -9.76, -1.33, -10.03], ["Si", -13.35, -0.68, -7.86], ["Si", -11.02, -0.93, -12.1], ["Si", -12.31, -2.79, -10.14], ["Si", -8.67, -3.57, -7.86], ["Si", -11.19, -3.47, -12.36], ["Si", -9.87, -1.32, -3.37], ["Si", -11.16, 3.63, -14.65], ["Si", -10.97, -0.56, -5.65], ["Si", -12.21, -2.7, -3.45], ["Si", -6.27, 0.67, -14.62], ["Si", -11.05, -3.18, -5.52], ["Si", -14.75, -1.26, -10.1], ["Si", -6.35, -4.87, -7.89], ["Si", -3.74, -5.24, -12.29], ["Si", -4.87, -7.1, -10.24], ["Si", -13.46, -3.4, -7.94], ["Si", -15.84, -3.55, -12.44], ["Si", -14.69, -1.3, -3.35], ["Si", -3.77, -1.11, -14.92], ["Si", -3.68, -5.15, -5.43], ["Si", -2.47, -2.85, -17.02], ["Si", -10.98, 0.96, -14.94], ["Si", -15.99, -3.48, -5.67], ["Si", -5.0, -1.32, -10.09], ["Si", -8.68, -0.67, -7.85], ["Si", -6.17, -0.68, -12.32], ["Si", -7.47, -2.89, -10.17], ["Si", -4.2, -3.25, -8.16], ["Si", -6.37, -3.48, -12.42], ["Si", -5.37, -1.69, -3.35], ["Si", -6.24, 3.53, -14.63], ["Si", -6.1, -0.16, -5.37], ["Si", -7.52, -2.99, -3.35], ["Si", -1.16, 0.73, -14.69], ["Si", -6.3, -3.56, -5.61], ["Si", -7.34, 2.88, -10.08], ["Si", -10.86, 3.71, -7.65], ["Si", -8.72, 3.17, -12.1], ["Si", -9.83, 1.28, -10.15], ["Si", -6.14, 1.03, -7.88], ["Si", -8.58, 0.67, -12.34], ["Si", -7.58, 3.0, -3.59], ["Si", -11.14, 3.73, -1.26], ["Si", -8.6, 3.66, -5.7], ["Si", -9.77, 1.43, -3.48], ["Si", -6.19, 1.01, -1.3], ["Si", -8.67, 0.69, -5.66], ["Si", -12.64, 2.68, -10.42], ["Si", -3.35, -0.54, -7.67], ["Si", -1.15, -0.61, -12.48], ["Si", -2.49, -3.06, -10.41], ["Si", -10.95, 0.68, -7.88], ["Si", -13.47, 0.76, -12.49], ["Si", -12.19, 2.7, -3.38], ["Si", -3.26, -0.69, -1.0], ["Si", -1.15, -0.62, -5.62], ["Si", -2.39, -2.94, -3.4], ["Si", -10.95, 0.84, -1.37], ["Si", -13.43, 0.72, -5.66], ["Si", -2.38, 2.94, -10.07], ["Si", -6.24, 3.69, -7.87], ["Si", -3.41, 3.48, -12.24], ["Si", -5.01, 1.31, -10.05], ["Si", -1.16, 0.76, -7.88], ["Si", -3.75, 1.0, -12.13], ["Si", -9.84, -9.65, -10.05], ["Si", -13.23, -8.84, -7.7], ["Si", -10.83, -8.93, -12.21], ["Si", -4.89, 1.66, -3.38], ["Si", -1.17, 0.7, -1.12], ["Si", -3.69, 1.27, -5.65], ["Si", -12.42, -5.44, -16.91], ["Si", -16.04, -4.85, -14.62], ["Si", -13.49, -4.74, -19.22], ["Si", -7.37, 5.38, -10.0], ["Si", -11.15, -7.27, -14.74], ["Si", -5.8, 4.83, -12.52], ["Si", -12.38, -5.47, -10.2], ["Si", -15.97, -4.82, -7.9], ["Si", -13.5, -4.83, -12.38], ["Si", -14.77, -7.05, -10.14], ["Si", -11.03, -7.25, -8.16], ["Si", -13.57, -7.64, -12.38], ["Si", -9.45, 6.8, -10.01], ["Si", -8.44, -9.13, -14.55], ["Si", 1.47, 3.62, -12.54], ["Si", -0.05, 1.39, -10.08], ["Si", -8.57, 4.96, -7.81], ["Si", -11.13, 4.88, -12.35], ["Si", -17.1, -5.42, -10.08], ["Si", -8.57, -9.16, -7.92], ["Si", -6.1, -9.38, -12.22], ["Si", -7.08, -11.03, -10.15], ["Si", -16.0, -7.63, -7.89], ["Si", -11.17, 4.96, -5.56], ["Si", -14.65, -1.31, -16.82], ["Si", -6.08, -4.98, -14.59], ["Si", -6.08, -9.41, -5.34], ["Si", -4.84, -6.91, -16.97], ["Si", -13.52, -3.48, -14.62], ["Si", -16.0, -3.48, -19.18], ["Si", -7.28, -5.6, -16.71], ["Si", -11.25, -4.74, -14.63], ["Si", -8.49, -5.11, -18.86], ["Si", -9.85, -7.1, -16.73], ["Si", -5.89, -7.74, -14.86], ["Si", -0.87, 4.75, -12.46], ["Nb", -16.02, -6.27, -5.63], ["Nb", -11.13, -2.02, -14.63], ["Nb", -9.98, -4.24, -16.95], ["Nb", -11.07, -6.13, -12.33], ["Nb", -8.63, -6.33, -7.9], ["Nb", -7.39, -8.4, -10.14], ["Nb", -10.94, -6.63, -5.54], ["Nb", -6.23, -2.0, -14.6], ["Nb", -4.91, -4.21, -16.85], ["Nb", -13.56, -2.05, -12.38], ["Nb", -11.06, -2.02, -7.91], ["Nb", -9.94, -4.19, -10.12], ["Nb", -13.56, -2.05, -5.65], ["Nb", -8.64, 2.17, -14.63], ["Nb", -7.42, 0.09, -16.88], ["Nb", -6.25, -6.16, -12.26], ["Nb", -3.69, -6.33, -7.91], ["Nb", -14.75, -4.1, -10.12], ["Nb", -6.21, -6.34, -5.65], ["Nb", -13.51, 2.16, -14.75], ["Nb", -12.38, 0.11, -16.89], ["Nb", -8.68, -2.04, -12.33], ["Nb", -6.4, -2.22, -7.97], ["Nb", -5.11, -4.31, -10.22], ["Nb", -8.65, -2.13, -5.61], ["Nb", -3.94, 1.88, -14.61], ["Nb", -4.95, -4.28, -3.39], ["Nb", -11.13, 2.08, -12.44], ["Nb", -8.58, 2.14, -7.87], ["Nb", -7.4, 0.03, -10.09], ["Nb", -11.06, 2.16, -5.65], ["Nb", -8.68, 2.11, -1.14], ["Nb", -7.52, -0.02, -3.37], ["Nb", -3.72, -1.88, -12.32], ["Nb", -13.27, 2.22, -7.83], ["Nb", -12.29, 0.0, -10.14], ["Nb", -3.47, -2.35, -5.74], ["Nb", -10.98, 6.36, -14.64], ["Nb", -12.28, -0.01, -3.4], ["Nb", -6.19, 2.06, -12.33], ["Nb", -3.66, 2.07, -8.02], ["Nb", -2.46, 0.04, -10.14], ["Nb", -6.18, 2.37, -5.57], ["Nb", -11.01, -10.43, -7.83], ["Nb", -2.77, 0.01, -3.71], ["Nb", -8.56, 6.53, -12.72], ["Nb", -13.58, -6.25, -14.65], ["Nb", -4.89, 4.18, -10.13], ["Nb", -15.98, -6.25, -12.37], ["Nb", -13.61, -6.25, -7.97], ["Nb", -12.24, -8.25, -10.21], ["Nb", -1.14, 2.06, -12.34], ["Nb", -11.03, 6.26, -7.86], ["Nb", -9.89, 4.18, -10.05], ["Nb", -1.19, 2.23, -5.65], ["Nb", -6.08, -10.46, -7.81], ["Nb", -9.83, 4.34, -3.42], ["Nb", -6.18, -6.31, -19.13], ["Nb", -15.93, -2.16, -14.72], ["Nb", -14.78, -4.12, -16.89], ["Nb", -11.12, -6.05, -19.05], ["Nb", -8.66, -6.21, -14.57], ["Nb", -7.42, -8.4, -16.74]]}, "run_times": ["relaxations with the learned potential PET-MAD, and not DFT, 5 runs (55 to 212 atoms): 27 to 92 s each on 4 vCPUs (Intel Xeon).", "PBEsol relaxation, in VASP, 7 runs (189 to 212 atoms): 789 to 23,386 s each on 32 vCPUs (AMD EPYC, Intel Xeon).", "r²SCAN single point with optical matrix elements, in VASP, 6 runs (189 to 212 atoms): 2,372 to 4,622 s each on 32 vCPUs (AMD EPYC, Intel Xeon).", "PBEsol single point with optical matrix elements, in VASP, 6 runs (189 to 212 atoms): 1,223 to 2,685 s each on 32 vCPUs (AMD EPYC, Intel Xeon).", "LDA single point with optical matrix elements, in VASP, 6 runs (189 to 212 atoms): 1,162 to 3,229 s each on 32 vCPUs (AMD EPYC, Intel Xeon)."]}